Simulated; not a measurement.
{"title": "Ru dissolved in Cu", "series": ["Guests in Cu, on the host's site", "Ru in elemental metals, on the host's site"], "method": "Plane-wave PAW DFT in our DFT code, in a neutral periodic cell of the ideal crystal, of fixed size, at 0 K, with no zero-point energy or spin–orbit coupling. The learned potential PET-MAD-S 1.6 proposed starting structures, and gives none of the values. r²SCAN relaxed them with quicker settings: a 2×2×2 k-mesh, a smearing of 0.2 eV, coarser grids, larger cores for a host's late metals, and plane waves that fade out around 390 eV. r²SCAN's energies are single points at those structures, on a 6×6×6 mesh (interpolated from a coarser one) with that cutoff at 450 eV and a search for lower electronic and magnetic states, and are extrapolated from a smearing of 0.1 eV to none. PBEsol, RPBE and optB86b-vdW gave single points on the coarse mesh, with spin only where r²SCAN has moments and with those structures stretched to each one's own lattice, and take r²SCAN's correction for the mesh.", "definitions": "A solution energy is that of putting one guest atom in the crystal, and is positive where that costs energy. The guest comes from hexagonal close-packed Ru. A removed host atom joins the host. A relaxation volume is by how much the defect would swell a free crystal, from the cell's pressure. The strain energy is roughly what that swelling would take off the solution energy, and hasn't been taken off. A route's highest saddle includes the making of any vacancy, and so is its activation energy in equilibrium, along its easiest direction. Routes and sites that aren't listed aren't compared, and may be lower.", "known_errors": "These solution energies haven't been checked against measurements. In metals, solutes' activation energies by vacancies were on average 6% off the measured ones, and their differences 74%. That misses our mark for the differences. In tests, a final mesh 1.6 times as dense moved 9 solution energies by 0.03 eV on average (0.9% of their size, and 0.06 eV at most). Cells of twice the size moved 15 solution energies by 0.05 eV on average (1.4% of their size, and 0.19 eV at most). VASP in our DFT code's place moved 9 solution energies by 0.01 eV on average (0.3% of their size, and 0.03 eV at most).", "host": {"name": "Cu", "structure": "face-centred cubic", "space_group": "Fm-3m (225)", "r²SCAN lattice constants, Å": [3.576, 3.576, 3.576], "r²SCAN bulk modulus, GPa": 162, "supercell": "108 sites, at least 10.73 Å from their images"}, "sites": {"on the Cu site": {"solution energy, eV": {"r²SCAN": 1.04, "PBEsol": 1.09, "RPBE": 1.02, "optB86b-vdW": 1.04}, "agreement": "r²SCAN, PBEsol, RPBE and optB86b-vdW put it from 1.02 to 1.09 eV, a spread of 7% of r²SCAN's value.", "in r²SCAN": {"guest's nearest atoms' distances, Å": {"Cu": [2.56, 2.56, 2.56, 2.56, 2.56, 2.56, 2.56, 2.56, 2.56, 2.56, 2.56, 2.56]}, "guest's Bader charge, e": -0.23, "guest's Bader volume, Å³": 15.2, "guest's moment, μB": 0.0, "relaxation volume, Å³": 3.1, "those distances in the perfect crystal, Å": {"Cu": [2.53, 2.53, 2.53, 2.53, 2.53, 2.53, 2.53, 2.53, 2.53, 2.53, 2.53, 2.53]}, "guest's distance from the site, Å": 0.0, "largest move of a host atom, Å": 0.03, "strain energy of the fixed cell, eV": 0.0, "atoms around the guest (x y z from it, Å)": "Cu -1.81 -1.81 0.00; Cu 0.00 -1.81 -1.81; Cu -1.81 0.00 -1.81; Cu -1.81 0.00 1.81; Cu 0.00 -1.81 1.81; Cu 1.81 -1.81 0.00; Cu -1.81 1.81 0.00; Cu 1.81 0.00 -1.81; Cu 1.81 0.00 1.81; Cu 0.00 1.81 -1.81; Cu 0.00 1.81 1.81; Cu 1.81 1.81 0.00"}}}, "compared": {"each route's highest saddle over the guest on its lowest site, eV": {"by vacancies": {"r²SCAN": 2.37, "PBEsol": 2.54, "RPBE": 2.12, "optB86b-vdW": 2.32}}}, "run_times": ["r²SCAN relaxation of the perfect supercell, in our DFT code (108 atoms): 44 s on 16 vCPUs (AMD EPYC).", "r²SCAN single points at the full cutoff, on the fine mesh with a search for lower electronic states, and on the coarse mesh, in our DFT code (108 atoms): 1,082 s on 16 vCPUs (AMD EPYC).", "single points in PBEsol, RPBE, optB86b-vdW, in our DFT code, 2 runs (108 atoms): 160 to 191 s each on 8 vCPUs (AMD EPYC).", "relaxations of a reference crystal or molecule in each functional, in our DFT code, 4 runs (1 to 2 atoms): 6 to 13 s each on 8 vCPUs (AMD EPYC).", "a search for single sites' forms with the learned potential PET-MAD-S 1.6, which only proposes structures (108 atoms): 127 s on 4 vCPUs (Intel Xeon).", "r²SCAN relaxations of one site, in our DFT code (108 atoms): 153 s on 8 vCPUs (AMD EPYC).", "r²SCAN single points at the full cutoff, on the fine mesh with a search for lower electronic states, and on the coarse mesh, in our DFT code (108 atoms): 686 s on 32 vCPUs (AMD EPYC)."]}